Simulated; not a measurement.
{"formula": "Co2NiGa3", "space_group": "P4/mmm", "property": "magnetic ground state among collinear orders", "method": {"name": "r²SCAN", "program": "dft", "known_error": "On metals of V to Ni other than oxides and halides in our tests, it told rightly whether a magnet has a net moment or is an antiferromagnet in 82 of 96, made strong magnets' net moments 14% too large on average, and gave moments to 13 of 22 that have no magnetic order. Its competing phases and elements may have used any of our builds. Put on one zero, their energies agreed within 0.13 meV per atom in nine of ten, but about one magnetic run in fifty ended in another state."}, "notes": ["The moments are spins alone, and a site's is that within a sphere whose radius is about 0.4 of its atom's shortest bond.", "r²SCAN puts the magnetic metals Cr, Fe and Co too low in energy beside many of their compounds, so one that has been made can seem unstable, most of all where that element is among its competing phases.", "Plain r²SCAN's moments in the antiferromagnetic metals that we tested were about right where the measured ones are large, but 1 to 2 μB too high where those are about 2 μB or less. Plain r²SCAN also gives moments, small or large, to many metals that have no magnetic order."], "caution": "Some of these results are doubtful; see the notes after them.", "values": {"magnetic_order": "antiferromagnetic", "kind_of_order_is_decided_in_this_method": true, "net_moment_μB_per_formula_unit": 0.0, "site_moments_μB": {"Co": [0.9, -0.9], "Ni": [0.09, -0.09]}, "list_of_orders": [{"order": "the ground state's order (spins opposed in none of the Co–Co pairs at 2.86 Å, half at 2.88 Å and none at 5.66 Å)", "energy_meV_per_magnetic_atom": -4.9}, {"order": "parallel spins", "energy_meV_per_magnetic_atom": 0}, {"order": "spins opposed in all of the Co–Co pairs at 2.86 Å, none at 2.88 Å and none at 5.66 Å", "energy_meV_per_magnetic_atom": 5.8}, {"order": "spins opposed in none of the Co–Co pairs at 2.86 Å, half at 2.88 Å and all at 5.66 Å", "energy_meV_per_magnetic_atom": 13.4}]}, "structure": {"cell": {"a": 2.877, "c": 8.557}, "sites": [["Co", "2g", 0, 0, 0.3317], ["Ni", "1a", 0, 0, 0], ["Ga", "1d", 0.5, 0.5, 0.5], ["Ga", "2h", 0.5, 0.5, 0.1683]], "relaxed_in": "r²SCAN", "starting_structure": "a calculated one from the Alexandria database"}, "ground_state": {"method": "r²SCAN", "program": "dft", "energy_above_hull_meV_per_atom": 26}, "notes_on_the_results": {"notes": ["By their coarse meshes of k-points, the list's energies can be several meV off.", "Spins are opposed in 2/5 of the Co–Co pairs at 2.88 Å and in 3/4 at 4.07 Å. The spins form alternating (100) layers, 2.9 Å apart.", "This is the lowest state found from 15 collinear starts. The list's distances and energies, per Co, are from rougher runs with fewer k-points, on the structure relaxed from parallel spins. With the two compared states relaxed and with the full k-points, this state lies 13.2 meV per Co below parallel spins. The list leaves out further states, from +13.8 up.", "In its magnetic order, a distortion strains the crystal by up to 1.9%, which is averaged out in the structure that is given."]}}